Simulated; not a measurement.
{"material": "β-Al₁.₂₅In₀.₅Ga₀.₂₅O₃/β-Al₀.₇₅In₀.₂₅GaO₃ on β-Al₀.₇₅In₀.₂₅GaO₃(001)", "family": "junctions of β-Ga₂O₃'s alloys", "design": {"substrate": "beta-Al0.75In0.25GaO3", "face": "001", "first": "beta-Al1.25In0.5Ga0.25O3", "second": "beta-Al0.75In0.25GaO3"}, "junction": "β-Al₁.₂₅In₀.₅Ga₀.₂₅O₃/β-Al₀.₇₅In₀.₂₅GaO₃ on β-Al₀.₇₅In₀.₂₅GaO₃(001)", "structure": "β-gallia", "substrate": "β-Al₀.₇₅In₀.₂₅GaO₃", "face": "(001)", "method": {"program": "dft", "version": "0.2.0 for most permittivities and relaxations of superlattices", "settings": "PAW at 520 eV. Each layer is relaxed in r²SCAN as a strained bulk crystal. Its band edges are those of a dielectric-dependent hybrid, which is PBE0 with its share of exact exchange set once to the inverse of the layer's electronic permittivity in r²SCAN. r²SCAN adds the shifts from a finer k-mesh and from spin–orbit coupling. The potentials at the atoms of an r²SCAN superlattice line up the two layers, whose middles are held while the interfaces relax, and the barriers are the mean of its two interfaces'."}, "check_against_measurements": {"summary": "The barrier for electrons was compared with 10 measured junctions of β-(Al,Ga)₂O₃ on β-Ga₂O₃ (Bhuiyan et al., 2020, 2021 and 2023; Wakabayashi et al., 2018), each a valence offset from photoemission plus measured gaps, with up to 52% Al, which was rounded to eighths. Its mean error was 0.07 eV in a value and 0.12 eV in a change between two junctions, but nine of the ten come from one laboratory and are uncertain by 0.15 to 0.2 eV, and four are on (100), which isn't offered here since its calculated value depends by up to 0.2 eV on where the alloy's cell is cut. The barrier for holes, on which the type of alignment rests, failed its check, and the face's effect, alloys with In or more Al, other substrates and the gaps are unchecked.", "properties": {"barrier for electrons": {"bar": "met", "least_change_taken_as_resolved": "0.2 eV"}}, "failed": {"barrier for holes": "an error in a change of 0.133 eV, against a bar of 0.06 and 0.125 for predicting no change"}}, "warnings": "An alloy is one small ordered cell, the interfaces are undoped, and the atoms don't vibrate. Whether a layer could be grown, or would relax its strain, separate or take another structure, is untested.", "definitions": "The barrier for electrons is the second layer's conduction edge less the first's, and that for holes is the first's valence edge less the second's. Of the four methods, the last is the result, and the only one that the check against measurements speaks of. The substrate only sets the lattice in the plane. Strain is positive under tension, against a lattice that in an alloy is interpolated linearly between calculated ones.", "barriers_from_the_first_layer_into_the_second_eV": {"r²SCAN": {"electrons": -0.036, "holes": 0.051}, "HSE06": {"electrons": 0.011, "holes": 0.035}, "dielectric-dependent hybrid": {"electrons": -0.033, "holes": -0.071}, "that hybrid with spin–orbit coupling": {"electrons": -0.033, "holes": -0.071}}, "calculated_alignment": "between straddling and staggered, as one barrier is under 0.1 eV", "layers": [{"material": "β-Al₁.₂₅In₀.₅Ga₀.₂₅O₃", "is_an_ordered_model_of_an_alloy": true, "strains_along_the_cell_vectors_in_the_plane_percent": [-0.58, -0.49], "principal_strains_in_the_plane_percent": [-0.58, -0.49], "strain_along_the_growth_percent": 0.89, "mean_bonds_A": {"In–O": 2.135, "Al–O": 1.969, "Al–O in tetrahedra": 1.781, "Ga–O in tetrahedra": 1.822}, "electronic_permittivity_r2scan": 3.32, "share_of_exact_exchange": 0.301, "orbitals_of_the_edges_r2scan": {"valence": {"O 2p": 0.97, "Al 3p": 0.018}, "conduction": {"O 2s": 0.272, "O 2p": 0.116, "In 5s": 0.273, "In 5p": 0.021, "Al 3s": 0.169, "Al 3p": 0.009, "Ga 4s": 0.139}}, "gap_eV": {"r²SCAN": 3.284, "HSE06": 4.356, "dielectric-dependent hybrid": 5.598, "that hybrid with spin–orbit coupling": 5.6}, "structure_before_relaxing_A": {"symbols": ["O", "O", "O", "O", "O", "O", "O", "O", "O", "O", "O", "O", "In", "Al", "In", "Al", "Al", "Al", "Al", "Ga"], "cell": [[12.268, 0.0, 0.0], [0.0, 3.037, 0.0], [-1.306722, 0.0, 5.665899]], "positions": [[1.880481, 0.0, 0.623249], [8.014481, 1.5185, 0.623249], [5.7491, 0.0, 1.456136], [11.8831, 1.5185, 1.456136], [9.574599, 0.0, 2.475998], [3.440599, 1.5185, 2.475998], [1.38668, 0.0, 3.189901], [7.52068, 1.5185, 3.189901], [5.212178, 0.0, 4.209763], [-0.921822, 1.5185, 4.209763], [9.080798, 0.0, 5.04265], [2.946798, 1.5185, 5.04265], [7.686569, 0.0, 1.779092], [1.552569, 1.5185, 1.779092], [3.274709, 0.0, 3.886807], [9.408709, 1.5185, 3.886807], [10.896002, 0.0, 1.161509], [4.762002, 1.5185, 1.161509], [0.065276, 0.0, 4.50439], [6.199276, 1.5185, 4.50439]]}, "structure_after_relaxing_A": {"symbols": ["O", "O", "O", "O", "O", "O", "O", "O", "O", "O", "O", "O", "In", "Al", "In", "Al", "Al", "Al", "Al", "Ga"], "cell": [[12.268, 0.0, 0.0], [0.0, 3.037, 0.0], [-1.257163, 0.0, 5.698266]], "positions": [[1.679917, 0.0, 0.549997], [8.14832, 1.5185, 0.583726], [5.571308, -0.0, 1.432504], [11.847782, 1.5185, 1.428428], [9.801702, 0.0, 2.592549], [3.298408, 1.5185, 2.24855], [1.213791, 0.0, 3.105721], [7.746086, 1.5185, 3.428623], [5.366848, 0.0, 4.212532], [-0.826796, 1.5185, 4.264173], [9.339005, 0.0, 5.13931], [2.921979, 1.5185, 5.178899], [7.708576, 0.0, 1.911755], [1.409588, 1.5185, 1.674389], [3.257749, 0.0, 3.808821], [9.618303, 1.5185, 4.00675], [10.965327, 0.0, 1.194095], [4.680892, 1.5185, 1.13347], [0.041936, 0.0, 4.499843], [6.317644, 1.5185, 4.588525]]}}, {"material": "β-Al₀.₇₅In₀.₂₅GaO₃", "is_an_ordered_model_of_an_alloy": true, "strains_along_the_cell_vectors_in_the_plane_percent": [0.0, 0.0], "principal_strains_in_the_plane_percent": [0.0, 0.0], "strain_along_the_growth_percent": 0.18, "mean_bonds_A": {"In–O": 2.134, "Al–O": 1.952, "Ga–O in tetrahedra": 1.848}, "electronic_permittivity_r2scan": 3.5, "share_of_exact_exchange": 0.286, "orbitals_of_the_edges_r2scan": {"valence": {"O 2p": 0.982, "Ga 3d": 0.009}, "conduction": {"O 2s": 0.293, "O 2p": 0.071, "In 5s": 0.152, "Al 3s": 0.125, "Ga 4s": 0.345, "Ga 4p": 0.008}}, "gap_eV": {"r²SCAN": 3.298, "HSE06": 4.402, "dielectric-dependent hybrid": 5.495, "that hybrid with spin–orbit coupling": 5.496}, "structure_before_relaxing_A": {"symbols": ["O", "O", "O", "O", "O", "O", "O", "O", "O", "O", "O", "O", "In", "Al", "Al", "Al", "Ga", "Ga", "Ga", "Ga"], "cell": [[12.268, 0.0, 0.0], [0.0, 3.037, 0.0], [-1.343098, 0.0, 5.632068]], "positions": [[1.876479, 0.0, 0.619527], [8.010479, 1.5185, 0.619527], [5.739752, 0.0, 1.447441], [11.873752, 1.5185, 1.447441], [9.558702, 0.0, 2.461214], [3.424702, 1.5185, 2.461214], [1.3662, 0.0, 3.170854], [7.5002, 1.5185, 3.170854], [5.18515, 0.0, 4.184626], [-0.94885, 1.5185, 4.184626], [9.048423, 0.0, 5.01254], [2.914423, 1.5185, 5.01254], [7.675147, 0.0, 1.768469], [1.541147, 1.5185, 1.768469], [3.249755, 0.0, 3.863598], [9.383755, 1.5185, 3.863598], [10.888545, 0.0, 1.154574], [4.754545, 1.5185, 1.154574], [0.036357, 0.0, 4.477494], [6.170357, 1.5185, 4.477494]]}, "structure_after_relaxing_A": {"symbols": ["O", "O", "O", "O", "O", "O", "O", "O", "O", "O", "O", "O", "In", "Al", "Al", "Al", "Ga", "Ga", "Ga", "Ga"], "cell": [[12.268, 0.0, 0.0], [0.0, 3.037, 0.0], [-1.369563, 0.0, 5.642331]], "positions": [[1.861829, 0.0, 0.683848], [8.062135, 1.5185, 0.451186], [5.5535, 0.0, 1.359284], [11.971689, 1.5185, 1.501123], [9.686109, 0.0, 2.592343], [3.311747, 1.5185, 2.449983], [1.364576, 0.0, 3.170517], [7.57182, 1.5185, 3.338657], [5.041604, 0.0, 4.09301], [-0.943006, 1.5185, 4.246213], [9.199362, 0.0, 5.063364], [2.867673, 1.5185, 4.898256], [7.639539, 0.0, 1.792389], [1.513563, 1.5185, 1.808799], [3.178093, 0.0, 3.793542], [9.477558, 1.5185, 3.965351], [10.966855, 0.0, 1.219566], [4.561281, 1.5185, 1.057844], [0.054026, 0.0, 4.528783], [6.044414, 1.5185, 4.409256]]}}], "superlattice": {"thicknesses_A": {"β-Al₀.₇₅In₀.₂₅GaO₃": 14.1, "β-Al₁.₂₅In₀.₅Ga₀.₂₅O₃": 14.2}, "atoms_held": [1, 4, 7, 10, 13, 16, 19, 21, 23, 25, 26, 28, 31, 34, 37, 39, 41, 44, 46, 48, 51, 53, 54, 56, 58, 60, 63, 66, 69, 72, 75, 78, 80, 82, 85, 88, 91, 93, 95, 98], "structure_before_relaxing_A": {"symbols": ["O", "O", "O", "O", "O", "O", "O", "O", "O", "O", "O", "O", "O", "O", "O", "O", "O", "O", "O", "O", "O", "O", "O", "O", "O", "O", "O", "O", "O", "O", "In", "In", "In", "Al", "Al", "Al", "Al", "Al", "Al", "Al", "Ga", "Ga", "Ga", "Ga", "Ga", "Ga", "Ga", "Ga", "Ga", "Ga", "O", "O", "O", "O", "O", "O", "O", "O", "O", "O", "O", "O", "O", "O", "O", "O", "O", "O", "O", "O", "O", "O", "O", "O", "O", "O", "O", "O", "O", "O", "In", "In", "Al", "Al", "In", "In", "In", "Al", "Al", "Al", "Al", "Al", "Al", "Al", "Al", "Al", "Al", "Ga", "Ga", "Ga"], "cell": [[12.268, 0.0, 0.0], [0.0, 3.037, 0.0], [5.701185, 0.0, 28.351492]], "positions": [[1.861829, 0.0, 0.683848], [12.760266, 0.0, 6.326179], [11.390703, 0.0, 11.96851], [8.062135, 1.5185, 0.451186], [6.692572, 1.5185, 6.093517], [5.323009, 1.5185, 11.735848], [5.5535, 0.0, 1.359284], [4.183937, 0.0, 7.001615], [2.814374, 0.0, 12.643946], [11.971689, 1.5185, 1.501123], [10.602126, 1.5185, 7.143454], [9.232563, 1.5185, 12.785785], [9.686109, 0.0, 2.592343], [8.316546, 0.0, 8.234674], [6.946983, 0.0, 13.877005], [3.311747, 1.5185, 2.449983], [1.942184, 1.5185, 8.092314], [12.840621, 1.5185, 13.734645], [1.364576, 0.0, 3.170517], [12.263013, 0.0, 8.812848], [7.57182, 1.5185, 3.338657], [6.202257, 1.5185, 8.980988], [5.041604, 0.0, 4.09301], [3.672041, 0.0, 9.735341], [11.324994, 1.5185, 4.246213], [9.955431, 1.5185, 9.888544], [9.199362, 0.0, 5.063364], [7.829799, 0.0, 10.705695], [2.867673, 1.5185, 4.898256], [13.76611, 1.5185, 10.540587], [7.639539, 0.0, 1.792389], [6.269976, 0.0, 7.43472], [4.900413, 0.0, 13.077051], [1.513563, 1.5185, 1.808799], [12.412, 1.5185, 7.45113], [11.042437, 1.5185, 13.093461], [3.178093, 0.0, 3.793542], [14.07653, 0.0, 9.435873], [9.477558, 1.5185, 3.965351], [8.107995, 1.5185, 9.607682], [10.966855, 0.0, 1.219566], [9.597292, 0.0, 6.861897], [8.227729, 0.0, 12.504228], [4.561281, 1.5185, 1.057844], [3.191718, 1.5185, 6.700175], [14.090155, 1.5185, 12.342506], [12.322026, 0.0, 4.528783], [10.952463, 0.0, 10.171114], [6.044414, 1.5185, 4.409256], [4.674851, 1.5185, 10.051587], [9.895428, 0.0, 17.504958], [8.638265, 0.0, 23.203224], [4.095831, 1.5185, 17.538686], [15.106668, 1.5185, 23.236952], [13.786819, 0.0, 18.387464], [12.529656, 0.0, 24.08573], [7.795293, 1.5185, 18.383389], [6.53813, 1.5185, 24.081654], [5.749213, 0.0, 19.547509], [16.76005, 0.0, 25.245776], [11.513919, 1.5185, 19.20351], [10.256756, 1.5185, 24.901777], [10.686465, 0.0, 14.362416], [9.429302, 0.0, 20.060682], [8.172139, 0.0, 25.758947], [4.95076, 1.5185, 14.685318], [15.961597, 1.5185, 20.383584], [14.704434, 1.5185, 26.081849], [14.839522, 0.0, 15.469226], [13.582359, 0.0, 21.167492], [12.325196, 0.0, 26.865759], [8.645878, 1.5185, 15.520867], [7.388715, 1.5185, 21.219134], [6.131552, 1.5185, 26.9174], [6.543679, 0.0, 16.396004], [5.286516, 0.0, 22.09427], [16.297353, 0.0, 27.792536], [12.394653, 1.5185, 16.435594], [11.13749, 1.5185, 22.133859], [9.880327, 1.5185, 27.832125], [15.924087, 0.0, 18.866715], [14.666924, 0.0, 24.564982], [9.625099, 1.5185, 18.62935], [8.367936, 1.5185, 24.327615], [12.730423, 0.0, 15.065516], [11.47326, 0.0, 20.763782], [10.216097, 0.0, 26.462047], [6.822977, 1.5185, 15.263444], [5.565814, 1.5185, 20.961711], [16.576651, 1.5185, 26.659976], [6.912838, 0.0, 18.149055], [5.655675, 0.0, 23.847321], [12.896403, 1.5185, 18.08843], [11.63924, 1.5185, 23.786696], [9.51461, 0.0, 15.756537], [8.257447, 0.0, 21.454803], [7.000284, 0.0, 27.153069], [3.522318, 1.5185, 15.845219], [14.533155, 1.5185, 21.543486], [13.275992, 1.5185, 27.241751]]}, "structure_after_relaxing_A": {"symbols": ["O", "O", "O", "O", "O", "O", "O", "O", "O", "O", "O", "O", "O", "O", "O", "O", "O", "O", "O", "O", "O", "O", "O", "O", "O", "O", "O", "O", "O", "O", "In", "In", "In", "Al", "Al", "Al", "Al", "Al", "Al", "Al", "Ga", "Ga", "Ga", "Ga", "Ga", "Ga", "Ga", "Ga", "Ga", "Ga", "O", "O", "O", "O", "O", "O", "O", "O", "O", "O", "O", "O", "O", "O", "O", "O", "O", "O", "O", "O", "O", "O", "O", "O", "O", "O", "O", "O", "O", "O", "In", "In", "Al", "Al", "In", "In", "In", "Al", "Al", "Al", "Al", "Al", "Al", "Al", "Al", "Al", "Al", "Ga", "Ga", "Ga"], "cell": [[12.268, 0.0, 0.0], [0.0, 3.037, 0.0], [5.701185, 0.0, 28.351492]], "positions": [[1.751029, -0.0, 0.600677], [12.760266, 0.0, 6.326179], [11.343675, -0.0, 11.951414], [8.216143, 1.5185, 0.549935], [6.692572, 1.5185, 6.093517], [5.312825, 1.5185, 11.749431], [5.610578, 0.0, 1.354476], [4.183937, 0.0, 7.001615], [2.851435, -0.0, 12.690942], [11.927124, 1.5185, 1.510531], [10.602126, 1.5185, 7.143454], [9.198942, 1.5185, 12.723848], [9.706752, -0.0, 2.623348], [8.316546, 0.0, 8.234674], [6.999896, 0.0, 13.892933], [3.281526, 1.5185, 2.444107], [1.942184, 1.5185, 8.092314], [12.819971, 1.5185, 13.595895], [1.350449, 0.0, 3.153334], [12.263013, 0.0, 8.812848], [7.578251, 1.5185, 3.366725], [6.202257, 1.5185, 8.980988], [5.035058, 0.0, 4.069033], [3.672041, 0.0, 9.735341], [11.329955, 1.5185, 4.270244], [9.955431, 1.5185, 9.888544], [9.199362, 0.0, 5.063364], [7.805781, -0.0, 10.686586], [2.867673, 1.5185, 4.898256], [13.784163, 1.5185, 10.533665], [7.675852, -0.0, 1.851833], [6.269976, 0.0, 7.43472], [4.955233, 0.0, 13.109835], [1.477276, 1.5185, 1.73839], [12.412, 1.5185, 7.45113], [10.983571, 1.5185, 13.055459], [3.14378, -0.0, 3.791317], [14.07653, 0.0, 9.435873], [9.50217, 1.5185, 3.978221], [8.107995, 1.5185, 9.607682], [10.942464, -0.0, 1.197144], [9.597292, 0.0, 6.861897], [8.213832, 0.0, 12.479332], [4.590624, 1.5185, 1.14766], [3.191718, 1.5185, 6.700175], [14.155477, 1.5185, 12.311309], [12.322026, 0.0, 4.528783], [10.94355, 0.0, 10.160082], [6.044414, 1.5185, 4.409256], [4.680727, 1.5185, 10.055319], [9.895133, -0.0, 17.51828], [8.638265, 0.0, 23.203224], [4.122598, 1.5185, 17.54677], [15.106668, 1.5185, 23.236952], [13.786819, 0.0, 18.387464], [12.528239, -0.0, 24.087022], [7.795293, 1.5185, 18.383389], [6.531776, 1.5185, 24.082868], [5.749213, 0.0, 19.547509], [16.771038, 0.0, 25.244121], [11.513919, 1.5185, 19.20351], [10.259748, 1.5185, 24.898119], [10.739039, -0.0, 14.432296], [9.429302, 0.0, 20.060682], [8.167093, 0.0, 25.744503], [4.979684, 1.5185, 14.653837], [15.961597, 1.5185, 20.383584], [14.707112, 1.5185, 26.060636], [14.889408, 0.0, 15.503168], [13.582359, 0.0, 21.167492], [12.319371, -0.0, 26.873465], [8.651072, 1.5185, 15.5273], [7.388715, 1.5185, 21.219134], [6.164346, 1.5185, 26.960461], [6.536839, -0.0, 16.409262], [5.286516, 0.0, 22.09427], [16.301159, 0.0, 27.733972], [12.392982, 1.5185, 16.467568], [11.13749, 1.5185, 22.133859], [9.733467, 1.5185, 27.779309], [15.924087, 0.0, 18.866715], [14.662824, 0.0, 24.558869], [9.625099, 1.5185, 18.62935], [8.360775, 1.5185, 24.332607], [12.801231, 0.0, 15.130444], [11.47326, 0.0, 20.763782], [10.21782, 0.0, 26.44792], [6.819558, 1.5185, 15.28659], [5.565814, 1.5185, 20.961711], [16.611004, 1.5185, 26.625883], [6.911465, -0.0, 18.158966], [5.655675, 0.0, 23.847321], [12.902315, 1.5185, 18.108243], [11.63924, 1.5185, 23.786696], [9.5268, -0.0, 15.776201], [8.257447, 0.0, 21.454803], [7.051777, 0.0, 27.19331], [3.581469, 1.5185, 15.838245], [14.533155, 1.5185, 21.543486], [13.287989, 1.5185, 27.229511]]}}, "run_times": ["r²SCAN relaxation of a strained layer in the DFT code, 2 runs (20 atoms): 41 to 50 s each on 16 vCPUs (AMD EPYC).", "r²SCAN bands and permittivity of a strained layer in the DFT code, 2 runs (20 atoms): 76 to 78 s each on 16 vCPUs (AMD EPYC).", "r²SCAN, HSE06, dielectric-dependent hybrid and spin–orbit levels of a strained layer in the DFT code, 2 runs (20 atoms): 72 to 171 s each on 16 vCPUs (AMD EPYC, Intel Xeon).", "r²SCAN relaxation of the superlattice (100 atoms): 75 s on 16 vCPUs (AMD EPYC)."]}